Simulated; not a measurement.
{"formula": "Cu2SiSe3", "space_group": "Cc", "property": "point defect", "of": {"defect": "interstitial Se"}, "method": {"name": "HSE06 supercell at one k-point, with the atoms held where r²SCAN left them after a search in PBEsol, and corrected for its size", "program": "VASP 6.6.1, with our DFT code for the band gap and the permittivities, and pydefect 0.10.1 for the correction", "known_error": "This sort of defect wasn't checked systematically, but donors' levels deeper than 0.1 eV were 0.3 eV from measured ones on average, and anion vacancies' 0.5 eV."}, "notes": ["Charges from 0 to −2 were calculated, in a supercell of 48 atoms whose images lie 10.2 Å apart. There, at one mean-value k-point, away from Γ, VASP relaxed nine defect structures with PBEsol, and then, with r²SCAN, the best at each charge that the defect held. A relaxation stops, often at its first step in the second functional, once it is predicted to gain under 4 meV more in the first or 8 meV in the second, and that gain is counted. One that runs out of steps may have up to 50 meV left. The size correction (after Kumagai and Oba) uses a static permittivity of 11.2 to 13.8 by axis.", "Only its likeliest places were calculated, so a lower one may have been missed. Only the nearest neighbours are listed, so longer bonds may be left out.", "The remaining notes are on the crystal's structure and ground state.", "r²SCAN puts Cu's and Ag's filled d levels too high, so such a compound's gap is typically 0.6 to 1.1 eV too narrow, and can close."], "caution": "Some of these results are doubtful; see the notes after them.", "values": {"host_band_gap_eV": 1.4, "stable_charges": [0, -2], "further_charges_may_be_stable": true, "transition_levels": [{"charges": "0/-2", "above_valence_band_eV": 1.21, "below_conduction_band_eV": 0.18}]}, "structure": {"cell": {"a": 6.676, "b": 11.727, "c": 6.681, "beta": 108.48}, "sites": [["Cu", "4a", 0, 0.0867, 0], ["Cu", "4a", 0.0088, 0.2548, 0.5013], ["Si", "4a", 0.0262, 0.4151, 0.0227], ["Se", "4a", 0.3828, 0.4152, 0.1217], ["Se", "4a", 0.3876, 0.0786, 0.143], ["Se", "4a", 0.3875, 0.2418, 0.6251]], "relaxed_in": "r²SCAN", "starting_structure": "a calculated one from the Materials Project"}, "ground_state": {"method": "r²SCAN", "program": "our DFT code", "energy_above_hull_meV_per_atom": 19, "magnetic_order": "none"}, "notes_on_the_results": {"notes": ["VASP then ran HSE06 on two of the defect's structures and on the perfect cell, with the atoms held. Those are the states that were stable in r²SCAN or might become so, and the hybrid hasn't tested any other charge. The valence-band top is the perfect cell's highest level, moved by r²SCAN's step from its k-point to the true top, and the gap of 1.4 eV is HSE06's by our DFT code.", "As the Fermi level rises through the gap, the defect's charge goes from 0 to −2. (0/−2) lies 1.21 eV above the valence-band top and 0.18 eV below the conduction-band bottom. It takes more than one electron at once (negative U), and there the charge −1 lies at most 0.18 eV higher (as 0 with a free electron). No positive state was found to be stable in the gap.", "Counting from the valence-band top, the study from r²SCAN's energies, in the same gap, has (0/−2) at 1.20 eV.", "At a charge of −2, it has 2 Si at 2.30 to 2.34 Å and 1 Cu at 2.36 Å, and one Cu atom has moved 1.6 Å off its site. At a charge of 0, it has 1 Si at 2.24 Å, 1 Se at 2.35 Å and 2 Cu at 2.71 to 2.83 Å, and one Se atom has moved 0.9 Å away from it.", "No run was made at a positive charge, since the search stops where PBEsol shows no level of the defect's own for more holes, so such a state isn't ruled out. That near the conduction-band bottom, and at so high a charge, (0/−2) may not lie in the gap at all, given the error of the correction for the cell's size."]}, "run_times": {"this_property": ["Our DFT code, r²SCAN single point (12 atoms, 36 k-points): 16 s on 4 vCPUs (AMD EPYC).", "Our DFT code, HSE06 single point with band energies (12 atoms, 4×4×4 k-mesh, bands at 1 k-point): 2.0 min on 16 vCPUs (AMD EPYC).", "Our DFT code, r²SCAN single point with band energies (12 atoms, 80 k-points, bands at 4 k-points): 26 s on 4 vCPUs (AMD EPYC).", "Our DFT code, r²SCAN DFPT Γ-point phonons, permittivity and Born charges with their ground state (12 atoms, 180 k-points, 180-point k-mesh for the density and further k-points of its own for the field's response): 3.1 min on 16 vCPUs (AMD EPYC).", "pydefect, finite-size charge corrections, 6 runs: 2 to 3 s each on 4 vCPUs (AMD EPYC), summing to 15 s.", "Its runs, timed or not, include those on the perfect crystal, and the semilocal search for the defect's structures."]}}